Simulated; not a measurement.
{"formula": "Bi4Si3O12", "space_group": "I-43d", "property": "the elastic constants, and the bulk, shear and Young's moduli, in a hybrid", "method": {"name": "small strains in a hybrid, starting from the crystal as relaxed in HSEsol", "program": "dft", "run_in": "HSEsol", "as_run": ["The DFT code strained the relaxed crystal in HSEsol. Its stresses are corrected for a coarse k-mesh by runs of r²SCAN."], "in_general": "The crystal is strained slightly along each independent direction, in the hybrid that relaxed it and its own magnetic order. Each cell's atoms are relaxed on a coarse k-mesh, and r²SCAN's change of stress on a fine one corrects for that, except in a magnetic or correlated insulator, or where a strain nearly closes r²SCAN's gap. The moduli are Hill's means at 0 K. The DFT code relaxes the crystal and each strained cell's atoms, and gives the stresses. Our own scripts combine them and fit the constants."}, "notes": ["The DFT code strained the relaxed crystal in HSEsol. Its stresses are corrected for a coarse k-mesh by runs of r²SCAN."], "values": {"bulk_modulus_in_GPa": 66, "shear_modulus_in_GPa": 58, "Young's_modulus_in_GPa": 134}, "structure": {"cell": {"a": 10.234}, "sites": [["Bi", "16c", 0.0843, 0.0843, 0.0843], ["Si", "12a", 0.375, 0, 0.25], ["O", "48e", 0.0377, 0.118, 0.6897]], "relaxed_in": "HSEsol", "starting_structure": "a measured one from the Crystallography Open Database"}, "notes_on_the_results": {"notes": ["Elastic constants in GPa (atoms relaxed under strains of about 1%): C₁₁ = 147, C₁₂ = 25.7, C₄₄ = 55.6.", "A polycrystal, by Hill's mean: bulk modulus 66.1 GPa, shear modulus 57.6 GPa, Young's modulus 134 GPa, Poisson's ratio 0.16.", "Held at the hybrid's lattice and not its own, and with its atoms relaxed, r²SCAN gives a bulk modulus of 76.3 GPa and a shear modulus of 58.4 GPa."]}, "run_times": {"this_calculation": ["r²SCAN relaxation in a fixed cell for the elastic constants, 3 runs (38 atoms, 32 k-points): from 24 s (5 steps) to 39 s (6 steps) on 16 vCPUs (AMD EPYC), summing to 95 s.", "HSEsol relaxation in a fixed cell for the elastic constants, 2 runs (38 atoms, 2×2×2 k-mesh): 4.0 min (4 steps) and 11 min (5 steps) on 16 vCPUs.", "r²SCAN single point for the elastic constants, 4 runs (38 atoms): from 31 s (2×2×2 k-mesh) to 90 s (32 k-points) on 4 vCPUs (Intel Xeon), summing to 4.0 min.", "Together these used 4.6 vCPU-hours."]}}